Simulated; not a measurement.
{"material": "HfNi₂Si₂ on 4H-SiC(000-1)", "family": "contacts to silicon carbide", "design": {"semiconductor": "4H-SiC", "face": "(000-1)", "contact": "HfNi2Si2"}, "name": "HfNi₂Si₂ on 4H-SiC(000-1)", "semiconductor": "4H-SiC", "semiconductor_face": "(000-1)", "contact": "HfNi2Si2", "contact_structure": "relaxed from COD 1539240", "contact_space_group": "I4/mmm", "spin": "none, so any magnetic order is left out", "terminating_element": null, "segregated_element": null, "method": "Periodic cells of alternating semiconductor and contact, each with two interfaces and its own orientation of the contact, which takes the strain. The learned potential PET-MAD chose each cell's endings and arrangement. Our DFT code then relaxed all but the semiconductor's middle in r²SCAN (PAW, 480 eV). A barrier joins r²SCAN's Fermi level to the bulk's HSE06 band edges through the electrostatic potential in that middle, with spin–orbit coupling in the valence edge. It is the named face's, and the interface energy is the mean of that face's and the opposite one's. The interface energy is against the bulk semiconductor and the strained contact, whose strain energy is the learned potential's, at the chemical potentials given, which are in the middle of any range that is left free, and against the pure element for any added atoms. That with no reservoir has each cell at the potentials that favour it least, of those that the two crystals allow. A relaxation has settled once its forces are under 0.12 eV/Å and the next step promises under 0.03 eV, or once they are under 0.35 eV/Å and two steps have gained under 0.03 eV.", "check_against_measurements": {"summary": "This method failed its comparison with measurements on such contacts. Against 8 published barriers of cleanly laid or reacted contacts on bare 6H-SiC, it was 0.39 eV off (root mean square), and 0.18 eV too high on average. Seven more, on oxygen-covered 3C-SiC, were 0.71 eV too low. Over all 15, the difference between two contacts was 0.51 eV off, which is worse than the 0.41 eV of predicting none, and had the right sign in only 12 of 23 pairs that differ by 0.2 eV or more. Most compounds, and interface energies, are unchecked. The calculated gaps are 0.11 to 0.14 eV under the measured ones in Hara's thesis (Kyoto University). So these values are this method's, and aren't known to be a real contact's.", "properties": {}}, "notes": ["with one cell, the barrier is that of the arrangement found, and another search could give a different one", "on this polar face the barrier is rough, as the potential's slope in the semiconductor's middle is followed in a straight line to the face", "every interface is clean and at 0 K; the search lets the outer 3 to 4 Å of each crystal mix, which for a reactive metal can take up most or all of the contact, as that may be only 11 Å thick", "the search is short and can miss the lowest arrangement, and the barriers have no image lowering or band bending", "the k-mesh is shifted to leave out the zone's centre, so states at a band's very edge aren't sampled; a negative barrier means that the Fermi level lies in the band, and its size is rough", "VASP supplied the band edges' small steps from the k-mesh to the true extrema, and the spin–orbit shift", "the search could add or remove outer atoms, so the element that meets the contact needn't be the one that usually ends this face"], "electron_barrier_eV": 1.96, "hole_barrier_eV": 1.18, "hse06_band_gap_eV": 3.14, "interface_energy_J_per_m2": 1.36, "interface_energy_with_no_reservoir_J_per_m2": 1.87, "values_are": "means over the cells", "cells_without_a_result": 0, "barrier_standard_error_eV": 0.27, "barrier_standard_error_is": "from the 0.27 eV by which such a contact's cells usually scatter", "chemical_potentials_against_the_elements_eV": {"Si": -0.36, "C": -0.36, "Hf": -1.58, "Ni": -0.79}, "cells": [{"contact_face": "(110)", "contact_strains_percent": [1.2, -4.1], "area_angstrom2": 24.6, "formula": "C27Hf6Ni10Si39", "electron_barrier_eV": 1.96, "hole_barrier_eV": 1.18, "interface_energy_J_per_m2": 1.36, "rough_electron_barrier_at_the_opposite_face_eV": 1.99, "k_mesh": [6, 6, 1], "largest_force_eV_per_angstrom": 0.085, "relaxation_settled": true, "thickest_mixed_layer_angstrom": 0.0, "contact_atoms": 28, "contact_atoms_over_3.6_angstrom_from_the_semiconductors": 22, "structure_from_the_learned_potential": {"lattice_angstrom": [[4.614, 2.664, 0.0], [-4.614, 2.664, 0.0], [-3.827, -0.434, 38.837]], "species": ["Si", "Si", "Hf", "Ni", "Ni", "Hf", "Si", "Si", "Si", "Si", "Si", "C", "C", "C", "Si", "Si", "Si", "C", "C", "C", "Si", "Si", "Si", "C", "C", "C", "Si", "Si", "Si", "C", "C", "C", "Si", "Si", "Si", "C", "C", "C", "Si", "Si", "Si", "C", "C", "C", "Si", "Si", "Si", "C", "C", "C", "Si", "Si", "Si", "C", "C", "C", "Si", "Si", "Si", "C", "C", "C", "Si", "Si", "Hf", "Ni", "Ni", "Hf", "Si", "Si", "Ni", "Ni", "Hf", "Si", "Si", "Ni", "Ni", "Hf", "Si", "Si", "Ni", "Ni"], "cartesian_positions_angstrom": [[0.947, 3.635, -15.686], [2.091, 1.655, -15.687], [-0.791, 1.31, -15.626], [-3.103, 2.648, -14.258], [-0.789, 3.969, -14.259], [1.516, 2.643, -13.249], [-0.193, 0.261, -12.772], [-1.403, 2.361, -12.768], [1.545, 2.671, -10.448], [4.603, 2.673, -10.392], [-1.538, 2.655, -10.391], [-3.074, 3.552, -9.777], [-0.002, 3.558, -9.776], [3.073, 3.552, -9.743], [-3.074, 3.555, -7.883], [0.001, 3.556, -7.883], [3.075, 3.554, -7.869], [0.003, 1.78, -7.253], [-1.538, 4.44, -7.25], [-3.078, 1.78, -7.25], [0.001, 1.779, -5.357], [1.537, 4.442, -5.356], [-1.538, 4.44, -5.356], [1.538, 0.89, -4.72], [-1.538, 0.89, -4.722], [0.0, 3.554, -4.72], [1.538, 0.888, -2.832], [-1.538, 0.888, -2.832], [0.0, 3.552, -2.832], [-1.538, 2.664, -2.209], [0.0, 0.0, -2.209], [1.538, 2.664, -2.209], [-1.538, 2.664, -0.315], [0.0, 0.0, -0.315], [1.538, 2.664, -0.315], [1.538, 0.888, 0.315], [-1.538, 0.888, 0.315], [0.0, 3.552, 0.315], [1.538, 0.888, 2.203], [-1.538, 0.888, 2.203], [0.0, 3.552, 2.203], [0.0, 1.776, 2.826], [1.538, 4.44, 2.826], [-1.538, 4.44, 2.826], [0.0, 1.776, 4.724], [1.539, 4.439, 4.724], [-1.537, 4.438, 4.724], [1.537, 0.888, 5.353], [-1.538, 0.886, 5.353], [0.002, 3.551, 5.354], [1.536, 0.886, 7.246], [-1.539, 0.883, 7.246], [0.002, 3.55, 7.247], [-1.536, 2.661, 7.854], [-0.002, -0.002, 7.874], [1.538, 2.659, 7.874], [-1.515, 2.673, 9.746], [1.524, 2.666, 9.781], [-0.001, 5.309, 9.782], [-3.068, 3.54, 10.372], [-1.541, 0.895, 10.373], [-0.001, 3.547, 10.396], [-2.919, 3.257, 12.252], [-1.713, 1.166, 12.254], [-0.01, 3.543, 12.634], [2.302, 2.21, 13.693], [-0.006, 0.881, 13.694], [-2.307, 2.213, 15.172], [0.57, 2.555, 15.139], [-0.575, 4.536, 15.14], [-0.002, 0.88, 16.463], [2.304, 2.212, 16.464], [-0.003, 3.542, 17.824], [-1.744, 1.234, 17.814], [-2.875, 3.19, 17.814], [2.306, 2.21, 19.153], [-0.002, 0.878, 19.154], [-2.31, 2.209, 20.477], [0.562, 2.566, 20.497], [-0.567, 4.519, 20.497], [-0.001, 0.877, 21.833], [2.305, 2.21, 21.834]]}, "structure_relaxed_in_r2scan": {"lattice_angstrom": [[4.614, 2.664, 0.0], [-4.614, 2.664, 0.0], [-3.828, -0.437, 38.859]], "species": ["Si", "Si", "Hf", "Ni", "Ni", "Hf", "Si", "Si", "Si", "Si", "Si", "C", "C", "C", "Si", "Si", "Si", "C", "C", "C", "Si", "Si", "Si", "C", "C", "C", "Si", "Si", "Si", "C", "C", "C", "Si", "Si", "Si", "C", "C", "C", "Si", "Si", "Si", "C", "C", "C", "Si", "Si", "Si", "C", "C", "C", "Si", "Si", "Si", "C", "C", "C", "Si", "Si", "Si", "C", "C", "C", "Si", "Si", "Hf", "Ni", "Ni", "Hf", "Si", "Si", "Ni", "Ni", "Hf", "Si", "Si", "Ni", "Ni", "Hf", "Si", "Si", "Ni", "Ni"], "cartesian_positions_angstrom": [[0.94, 3.643, -15.68], [2.093, 1.654, -15.68], [-0.793, 1.314, -15.586], [-3.111, 2.654, -14.25], [-0.793, 3.965, -14.246], [1.51, 2.646, -13.228], [-0.208, 0.265, -12.766], [-1.41, 2.348, -12.765], [1.548, 2.67, -10.465], [4.6, 2.672, -10.368], [-1.536, 2.647, -10.368], [-3.074, 3.547, -9.78], [-0.004, 3.555, -9.779], [3.076, 3.551, -9.737], [-3.073, 3.552, -7.878], [0.002, 3.554, -7.878], [3.076, 3.552, -7.861], [0.005, 1.778, -7.252], [-1.537, 4.438, -7.249], [-3.076, 1.777, -7.249], [0.003, 1.778, -5.354], [1.537, 4.44, -5.353], [-1.538, 4.438, -5.353], [1.538, 0.888, -4.721], [-1.537, 0.888, -4.724], [0.0, 3.552, -4.721], [1.538, 0.888, -2.832], [-1.538, 0.888, -2.832], [0.0, 3.552, -2.832], [-1.538, 2.664, -2.209], [0.0, 0.0, -2.209], [1.538, 2.664, -2.209], [-1.538, 2.664, -0.315], [0.0, 0.0, -0.315], [1.538, 2.664, -0.315], [1.538, 0.888, 0.315], [-1.538, 0.888, 0.315], [0.0, 3.552, 0.315], [1.538, 0.888, 2.203], [-1.538, 0.888, 2.203], [0.0, 3.552, 2.203], [0.0, 1.776, 2.826], [1.538, 4.44, 2.826], [-1.538, 4.44, 2.826], [-0.0, 1.775, 4.72], [1.538, 4.439, 4.72], [-1.538, 4.438, 4.72], [1.536, 0.887, 5.353], [-1.538, 0.885, 5.353], [0.002, 3.552, 5.351], [1.535, 0.887, 7.24], [-1.538, 0.883, 7.24], [0.002, 3.551, 7.237], [-1.536, 2.663, 7.851], [-0.002, -0.002, 7.872], [1.536, 2.66, 7.872], [-1.517, 2.673, 9.734], [1.526, 2.669, 9.774], [0.001, 5.31, 9.774], [-3.066, 3.543, 10.369], [-1.538, 0.896, 10.368], [-0.002, 3.548, 10.412], [-2.924, 3.282, 12.238], [-1.693, 1.148, 12.238], [-0.003, 3.545, 12.64], [2.303, 2.214, 13.695], [-0.004, 0.881, 13.703], [-2.312, 2.212, 15.13], [0.573, 2.554, 15.142], [-0.582, 4.534, 15.142], [-0.004, 0.88, 16.45], [2.302, 2.213, 16.464], [-0.003, 3.544, 17.841], [-1.737, 1.229, 17.813], [-2.884, 3.195, 17.812], [2.304, 2.211, 19.158], [-0.003, 0.881, 19.17], [-2.311, 2.212, 20.466], [0.567, 2.562, 20.514], [-0.573, 4.525, 20.513], [-0.004, 0.88, 21.855], [2.304, 2.21, 21.862]]}}], "notes_on_the_results": {"notes": ["the search could add or remove atoms at the chemical potentials given, as if from a reservoir, and the interface energy includes what that gained; had the two crystals been their only source, with pure elements left over, the same cells would give 1.87 J/m², or less if those elements reacted in turn"]}, "run_times": ["structure search with the learned potential PET-MAD, 2 runs (82 to 131 atoms): 488 to 710 s each on 16 vCPUs (AMD EPYC).", "r²SCAN relaxation in our DFT code (82 atoms): 98 s on 16 vCPUs (Intel Xeon).", "r²SCAN single point in our DFT code (82 atoms): 279 s on 16 vCPUs (AMD EPYC)."]}